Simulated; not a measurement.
{"material": "amorphous Lu₂Si₂O₇ on 4H-SiC", "family": "amorphous insulators on GaN and silicon carbide", "design": {"channel": "4H-SiC", "host": "Si", "guest": "Lu", "share": 0.5, "nitrogen": 0}, "what": "one cell of amorphous Lu₂Si₂O₇", "formula": "Lu20O70Si20", "method": "Quenched from the melt with the learned potential PET-MAD, which also gave the vibrations, and relaxed with its cell in r²SCAN (our DFT code). The gap with vibrations is from one snapshot, so its difference from the gap at rest is noisy. A gap is at Γ. It passes over one filled level for every 20 anions, and up to as many empty ones that are spread over fewer than ten atoms. The optical permittivity is from r²SCAN in VASP.", "check_against_measurements": {"summary": "Barriers for holes were compared with 18 photoemission values from three groups, mostly of simple oxides on GaN. A change of insulator within one group's values was 0.63 eV off, against 1.03 eV for predicting no change, but among the metal oxides alone it was hardly better than predicting no change. Barriers for electrons failed the same check (1.6 eV off, no better than no change), and oxynitrides, the interface's own dipole and the other properties are unchecked.", "properties": {"barrier for holes": {"bar": "missed, with an error in a change of 0.63 eV, where 0.5 was allowed and predicting no change gives 1.03", "least_change_taken_as_resolved": "0.65 eV"}}, "failed": {"barrier for electrons": "an error in a change of 1.63 eV, against a bar of 0.50 and 1.60 for predicting no change"}}, "known_limit": "Against 12 measured cases on GaN and SiC, ten of this method's conduction edges were within about 0.8 eV, as often high as low. MgO's was about 3 eV too low, and that of an oxide of Al and Ti 1.5 eV too high. So a change in the barrier for electrons between insulators was no better than predicting none.", "caveats": ["By our own rule, a cell is partly crystallised if its cations' strongest Bragg peak is over half a perfect crystal's. Glassy ones have 0.15 to 0.4 of it, and some lie between.", "The hybrid's gaps of these glasses can miss those of real films by about 2 eV either way. Silica's is 9.9 eV against a measured 8.9 (Afanas'ev and Stesmans, 2000), and MgO's barriers on GaN are 2.3 eV for holes and 0.1 for electrons, against a measured 1.2 and 2.8 (Supardan and colleagues, 2019)."], "quench_ps": 14.4, "partly_crystallised": false, "density_g_cm3": 5.649, "optical_permittivity_zz": 2.83, "gap_ev": {"r2scan": 4.759, "hse06": 5.931, "dielectric_dependent_pbe0": 7.704, "dielectric_dependent_pbe0_with_vibrations": 7.746}, "cations": {"Lu": {"anions_around": 6.65, "median_bond_angstrom": 2.277}, "Si": {"anions_around": 4.05, "median_bond_angstrom": 1.63}}, "largest_force_left_ev_angstrom": 0.022, "structure_from_learned_potential": {"lattice_angstrom": [[11.5, 0.0, 0.0], [0.0, 11.5, 0.0], [0.0, 0.0, 11.5]], "sites_fractional": [["Lu", 0.8938, 0.5229, 0.3952], ["O", 0.0418, 0.5208, 0.5336], ["O", 0.5743, 0.2703, 0.2624], ["Lu", 0.6104, 0.2787, 0.4369], ["O", 0.1031, 0.1135, 0.1251], ["O", 0.723, 0.1076, 0.1399], ["O", 0.6872, 0.3511, 0.7921], ["Si", 0.6395, 0.0495, 0.5584], ["O", 0.6875, 0.9354, 0.4937], ["O", 0.6882, 0.6548, 0.1786], ["O", 0.3411, 0.86, 0.3643], ["O", 0.8668, 0.5287, 0.7339], ["O", 0.4906, 0.6294, 0.5178], ["O", 0.9959, 0.1524, 0.4139], ["Si", 0.8954, 0.256, 0.3959], ["Lu", 0.9765, 0.3825, 0.659], ["Si", 0.1596, 0.151, 0.0047], ["O", 0.6878, 0.4458, 0.098], ["Lu", 0.7721, 0.8624, 0.8635], ["Si", 0.4021, 0.9271, 0.2563], ["O", 0.7211, 0.4624, 0.3235], ["Lu", 0.7262, 0.1649, 0.7609], ["Lu", 0.0041, 0.0105, 0.7646], ["O", 0.3647, 0.0486, 0.7974], ["Si", 0.817, 0.7252, 0.1856], ["O", 0.8967, 0.3169, 0.8108], ["O", 0.3287, 0.4762, 0.3773], ["O", 0.0737, 0.2457, 0.9431], ["O", 0.306, 0.8478, 0.8957], ["Si", 0.1051, 0.5864, 0.8239], ["Si", 0.65, 0.5194, 0.2131], ["O", 0.1966, 0.3279, 0.5229], ["O", 0.3613, 0.4036, 0.1513], ["O", 0.0965, 0.6754, 0.709], ["Lu", 0.4405, 0.181, 0.9041], ["Lu", 0.2986, 0.4308, 0.7605], ["O", 0.7818, 0.7489, 0.7153], ["Si", 0.1871, 0.2138, 0.6126], ["O", 0.6498, 0.9422, 0.9942], ["O", 0.2651, 0.5697, 0.6196], ["O", 0.1096, 0.77, 0.0529], ["Si", 0.377, 0.5069, 0.239], ["Lu", 0.7852, 0.4523, 0.9057], ["O", 0.8736, 0.7278, 0.0545], ["O", 0.4813, 0.4613, 0.6855], ["Lu", 0.715, 0.9981, 0.3026], ["Lu", 0.286, 0.7225, 0.0554], ["Si", 0.5522, 0.6446, 0.8909], ["Si", 0.5329, 0.5878, 0.6392], ["O", 0.8236, 0.9756, 0.7184], ["Lu", 0.7602, 0.2916, 0.1841], ["O", 0.5834, 0.0304, 0.6851], ["O", 0.3135, 0.6312, 0.2229], ["Si", 0.2587, 0.966, 0.837], ["Si", 0.9925, 0.0084, 0.4352], ["Lu", 0.2097, 0.9092, 0.5265], ["O", 0.4989, 0.1066, 0.0699], ["Si", 0.9344, 0.2402, 0.9238], ["O", 0.876, 0.3442, 0.5047], ["O", 0.7757, 0.1909, 0.3547], ["O", 0.3907, 0.8522, 0.1347], ["O", 0.1557, 0.7197, 0.4884], ["O", 0.1111, 0.9688, 0.3726], ["O", 0.8929, 0.1112, 0.8849], ["O", 0.3408, 0.0544, 0.2491], ["O", 0.523, 0.2466, 0.7345], ["O", 0.7234, 0.1649, 0.573], ["O", 0.1084, 0.4541, 0.7768], ["O", 0.6605, 0.7252, 0.9256], ["O", 0.0074, 0.9595, 0.5692], ["O", 0.9583, 0.8516, 0.8877], ["O", 0.5455, 0.9285, 0.2587], ["Si", 0.1336, 0.6155, 0.5797], ["O", 0.5163, 0.5373, 0.2522], ["O", 0.6696, 0.5633, 0.6382], ["Si", 0.6331, 0.0768, 0.0364], ["Si", 0.3098, 0.3446, 0.4327], ["O", 0.5391, 0.1043, 0.4724], ["O", 0.8973, 0.6583, 0.2752], ["O", 0.2386, 0.6027, 0.8729], ["O", 0.4277, 0.3032, 0.4979], ["O", 0.4338, 0.3699, 0.8815], ["O", 0.4927, 0.6719, 0.7566], ["O", 0.1823, 0.92, 0.7249], ["O", 0.3486, 0.8118, 0.5867], ["O", 0.76, 0.8519, 0.2007], ["O", 0.6004, 0.5138, 0.8722], ["O", 0.8591, 0.3093, 0.021], ["Lu", 0.8365, 0.8566, 0.5648], ["Lu", 0.4245, 0.1355, 0.6276], ["O", 0.2781, 0.2624, 0.324], ["O", 0.0579, 0.1976, 0.6635], ["O", 0.1584, 0.0403, 0.9082], ["O", 0.0045, 0.6207, 0.9148], ["Lu", 0.3416, 0.6873, 0.434], ["O", 0.4609, 0.672, 0.9927], ["Lu", 0.4119, 0.2285, 0.1862], ["Lu", 0.3054, 0.7393, 0.7415], ["Si", 0.7962, 0.6219, 0.6563], ["Lu", 0.1716, 0.1183, 0.2872], ["O", 0.9266, 0.3423, 0.2894], ["O", 0.2907, 0.1972, 0.0166], ["O", 0.8452, 0.6581, 0.5279], ["O", 0.8786, 0.9476, 0.3888], ["Lu", 0.5761, 0.8058, 0.1019], ["O", 0.2455, 0.1007, 0.5488], ["O", 0.6385, 0.1573, 0.9214], ["Si", 0.5479, 0.3837, 0.7925], ["Si", 0.9943, 0.7502, 0.982], ["O", 0.2795, 0.2523, 0.7136]]}, "structure_after_r2scan": {"lattice_angstrom": [[11.71, 0.051, 0.014], [0.051, 11.484, -0.009], [0.014, -0.009, 11.325]], "sites_fractional": [["Lu", 0.8941, 0.5218, 0.3923], ["O", 0.0425, 0.5207, 0.5332], ["O", 0.5727, 0.2733, 0.2634], ["Lu", 0.6088, 0.2757, 0.4399], ["O", 0.1111, 0.1187, 0.1288], ["O", 0.7186, 0.1079, 0.1412], ["O", 0.6822, 0.3477, 0.7866], ["Si", 0.6371, 0.0433, 0.5632], ["O", 0.6868, 0.9288, 0.4982], ["O", 0.6909, 0.654, 0.1713], ["O", 0.338, 0.8636, 0.3655], ["O", 0.863, 0.5243, 0.7366], ["O", 0.4921, 0.6324, 0.5146], ["O", 0.9924, 0.1514, 0.4142], ["Si", 0.8933, 0.2553, 0.3975], ["Lu", 0.9794, 0.3824, 0.6609], ["Si", 0.1626, 0.1569, 0.005], ["O", 0.6859, 0.4435, 0.0953], ["Lu", 0.7787, 0.8561, 0.874], ["Si", 0.4021, 0.9296, 0.2579], ["O", 0.7222, 0.466, 0.3219], ["Lu", 0.7411, 0.1629, 0.7647], ["Lu", 0.0054, 0.0052, 0.7683], ["O", 0.3615, 0.0471, 0.7941], ["Si", 0.8143, 0.7276, 0.1832], ["O", 0.8918, 0.3091, 0.8088], ["O", 0.3361, 0.4776, 0.3772], ["O", 0.0738, 0.2514, 0.9462], ["O", 0.2999, 0.85, 0.8975], ["Si", 0.1077, 0.5864, 0.827], ["Si", 0.651, 0.521, 0.2106], ["O", 0.2001, 0.331, 0.5214], ["O", 0.368, 0.4079, 0.1468], ["O", 0.0976, 0.674, 0.7098], ["Lu", 0.4412, 0.1786, 0.8982], ["Lu", 0.2993, 0.4296, 0.7591], ["O", 0.7877, 0.7465, 0.7209], ["Si", 0.1882, 0.2153, 0.6106], ["O", 0.6492, 0.9409, 0.9961], ["O", 0.2641, 0.5686, 0.6173], ["O", 0.1097, 0.7708, 0.0611], ["Si", 0.3833, 0.51, 0.2372], ["Lu", 0.7771, 0.4471, 0.9041], ["O", 0.8727, 0.7414, 0.0502], ["O", 0.4819, 0.4631, 0.6801], ["Lu", 0.7099, 0.9988, 0.3076], ["Lu", 0.2859, 0.7258, 0.0563], ["Si", 0.5518, 0.6436, 0.8914], ["Si", 0.5343, 0.5898, 0.6373], ["O", 0.8238, 0.9732, 0.7258], ["Lu", 0.7585, 0.2911, 0.1847], ["O", 0.5737, 0.0252, 0.6863], ["O", 0.3183, 0.6343, 0.2245], ["Si", 0.2559, 0.9687, 0.8357], ["Si", 0.9893, 0.0071, 0.4335], ["Lu", 0.2057, 0.907, 0.5247], ["O", 0.4994, 0.1073, 0.0677], ["Si", 0.9373, 0.2399, 0.9267], ["O", 0.8759, 0.3437, 0.5084], ["O", 0.7744, 0.1923, 0.3573], ["O", 0.3909, 0.8551, 0.1345], ["O", 0.1548, 0.7186, 0.485], ["O", 0.1058, 0.9663, 0.3696], ["O", 0.9006, 0.1088, 0.8922], ["O", 0.3437, 0.0585, 0.2507], ["O", 0.5171, 0.2469, 0.7262], ["O", 0.7228, 0.1553, 0.5774], ["O", 0.1101, 0.4535, 0.7796], ["O", 0.6586, 0.723, 0.9261], ["O", 0.0048, 0.9577, 0.5697], ["O", 0.9677, 0.8524, 0.886], ["O", 0.5428, 0.9281, 0.2618], ["Si", 0.134, 0.6147, 0.5782], ["O", 0.5195, 0.5429, 0.2486], ["O", 0.669, 0.5676, 0.6396], ["Si", 0.6318, 0.0765, 0.0353], ["Si", 0.3115, 0.346, 0.4305], ["O", 0.545, 0.1003, 0.4685], ["O", 0.8953, 0.6578, 0.27], ["O", 0.239, 0.6029, 0.8759], ["O", 0.4256, 0.2973, 0.4945], ["O", 0.4344, 0.369, 0.8794], ["O", 0.4931, 0.6732, 0.7561], ["O", 0.1801, 0.9236, 0.7233], ["O", 0.3427, 0.8089, 0.5869], ["O", 0.7534, 0.8513, 0.2053], ["O", 0.5966, 0.5115, 0.8718], ["O", 0.8595, 0.3088, 0.0231], ["Lu", 0.8368, 0.8559, 0.5677], ["Lu", 0.4226, 0.1323, 0.6214], ["O", 0.277, 0.2683, 0.3181], ["O", 0.0611, 0.2014, 0.6616], ["O", 0.1583, 0.0454, 0.9079], ["O", 0.0092, 0.6226, 0.9195], ["Lu", 0.3411, 0.6866, 0.4337], ["O", 0.46, 0.6743, 0.9925], ["Lu", 0.4127, 0.2314, 0.184], ["Lu", 0.3093, 0.7371, 0.7447], ["Si", 0.7956, 0.62, 0.6584], ["Lu", 0.1763, 0.1184, 0.2942], ["O", 0.9225, 0.3417, 0.2891], ["O", 0.2924, 0.2005, 0.0121], ["O", 0.8445, 0.6547, 0.5284], ["O", 0.8749, 0.9499, 0.3893], ["Lu", 0.5738, 0.8058, 0.1038], ["O", 0.2432, 0.102, 0.5413], ["O", 0.6402, 0.1559, 0.9181], ["Si", 0.5451, 0.381, 0.7869], ["Si", 0.9991, 0.753, 0.9849], ["O", 0.2794, 0.251, 0.7129]]}, "run_times": ["r²SCAN and HSE06 on the channel's crystal in our DFT code (8 atoms): 8 s on 16 vCPUs (Intel Xeon).", "melt, quench and vibrations of the glass with PET-MAD, 6 runs (110 atoms): 1,744 to 3,877 s each on 4 vCPUs (AMD EPYC).", "r²SCAN relaxation of the glass in our DFT code, 6 runs (110 atoms): 116 to 485 s each on 16 vCPUs (AMD EPYC, Intel Xeon).", "levels of the glass in our DFT code, once with HSE06 and twice with dielectric-dependent PBE0, 6 runs (110 atoms): 393 to 853 s each on 16 vCPUs (AMD EPYC, Intel Xeon).", "melt and quench of the insulator on the channel with PET-MAD, 10 runs (279 atoms): 1,204 to 2,009 s each on 16 vCPUs (AMD EPYC).", "r²SCAN relaxation of the stack in our DFT code, 10 runs (375 atoms): 224 to 654 s each on 16 vCPUs (AMD EPYC, Intel Xeon)."]}